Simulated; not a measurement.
{"formula": "K2Ni2(SO4)3", "space_group": "P2_13", "property": "phonon spectrum", "method": {"name": "harmonic phonons by finite displacements in r²SCAN+U", "program": "The DFT code for the forces and phonopy 4.13 for the interpolation, with our own scripts for the force constants and sums", "known_error": "In our tests of r²SCAN on magnetic insulators, mostly with a U, the highest optical frequency at Γ, without any longitudinal shift, was typically 1% from the measured one and at worst 35% (17 crystals), and the entropy, which lacks the spins' part, up to 22% too low (4)."}, "notes": ["The force constants are from frozen waves at 8 distinct wavevectors, on a superlattice that is at least 19 Å across.", "Its magnetic state has less symmetry than its space group, as has any distortion that comes with it, which can split modes, and where it makes two kinds of one named point, the softer is listed.", "The LO–TO splitting is from Born charges and ε∞ found by perturbation theory with PBEsol+U, on the crystal as relaxed in PBEsol+U, with a U of 6.2 eV on Ni, so the longitudinal modes and the highest frequency are less sure than the rest.", "The optical frequencies at Γ are without the shift of the longitudinal modes.", "The sums over the modes are given whether or not the crystal survives to each temperature, and leave out anharmonicity, thermal expansion and the spins' part.", "An instability between the calculated wavevectors could be missed, as could a weak one to a uniform strain.", "The Debye temperature is that of a Debye spectrum with the same mean frequency, and can lie far from the usual one, which rests on the sound waves.", "The dispersion's lines are in the reciprocal axes of the conventional cell, and run from Γ up to the wave that doubles the primitive cell. A point with * is interpolated, which is least sure for the lowest branches, and can make a real mode imaginary. At ζ = 0 the longitudinal modes have their shift for that direction. The moments make some equivalent directions unlike. Each line is only one of those, and its indices don't say which. Only the lowest and the highest modes are listed, and … stands for the rest.", "The remaining notes are on the crystal's structure and ground state.", "In our tests on oxides of divalent Mn or Ni, the gap in r²SCAN with a U was mostly too narrow, by up to 1.8 eV.", "r²SCAN+U can choose the wrong magnetic order, or give one to a crystal that really has none."], "caution": "The crystal's structure or ground state is in some doubt; see the notes after the results.", "structure": {"cell": {"a": 9.853}, "sites": [["K", "4a", 0.0499, 0.0499, 0.0499], ["K", "4a", 0.8151, 0.8151, 0.8151], ["Ni", "4a", 0.3358, 0.3358, 0.3358], ["Ni", "4a", 0.5938, 0.5938, 0.5938], ["S", "12b", 0.0207, 0.2175, 0.3774], ["O", "12b", 0.0049, 0.5547, 0.7562], ["O", "12b", -0.0003, 0.0757, 0.3308], ["O", "12b", 0.0357, 0.8101, 0.2256], ["O", "12b", 0.096, 0.8349, 0.7422]], "relaxed_in": "r²SCAN+U (U = 2.4 eV on Ni)", "starting_structure": "a measured one from the Crystallography Open Database"}, "values": {"has_imaginary_modes": false, "highest_frequency_cm-1": 1243, "optical_frequencies_at_gamma_cm-1": [42, 42, 52, 52, 52, 68, 68, 68, 77, 77, 77, 82, 82, 84, 84, 84, 87, 93, 94, 94, 95, 95, 95, 100, 100, 100, 101, 108, 108, 108, 113, 113, 113, 118, 118, 118, 118, 118, 123, 123, 123, 128, 128, 128, 128, 130, 130, 132, 133, 133, 133, 142, 142, 142, 146, 147, 150, 150, 150, 155, 155, 155, 158, 158, 159, 167, 169, 171, 171, 171, 174, 174, 176, 176, 176, 183, 184, 184, 196, 196, 196, 199, 199, 200, 203, 203, 204, 204, 204, 204, 213, 213, 213, 239, 239, 242, 242, 242, 247, 248, 248, 248, 256, 256, 256, 256, 257, 257, 272, 272, 278, 282, 282, 282, 291, 291, 291, 430, 430, 430, 431, 440, 440, 440, 444, 444, 444, 445, 445, 461, 461, 462, 462, 462, 468, 468, 468, 470, 470, 470, 472, 577, 577, 578, 578, 578, 583, 583, 583, 588, 588, 588, 592, 610, 610, 611, 611, 611, 616, 616, 616, 618, 620, 620, 620, 639, 639, 639, 643, 643, 643, 643, 644, 644, 648, 648, 648, 1020, 1021, 1021, 1023, 1023, 1023, 1023, 1023, 1024, 1024, 1024, 1030, 1096, 1096, 1096, 1096, 1096, 1104, 1104, 1104, 1107, 1107, 1107, 1110, 1110, 1118, 1121, 1121, 1121, 1130, 1130, 1130, 1131, 1150, 1150, 1150, 1162, 1162, 1165, 1165, 1165, 1222, 1222, 1223, 1225, 1240, 1240, 1240], "highest_longitudinal_frequency_at_gamma_cm-1": 1243, "frequencies_at_zone_boundary_cm-1": {"M": [36, 36, 41, 41, 61, 61, 67, 67, 71, 71, 73, 73, 77, 77, 82, 82, 84, 84, 87, 87, 96, 96, 99, 99, 100, 100, 101, 101, 104, 104, 105, 105, 108, 108, 110, 110, 112, 112, 117, 117, 120, 120, 120, 120, 125, 125, 126, 126, 130, 130, 131, 131, 134, 134, 134, 134, 140, 140, 141, 141, 145, 145, 148, 148, 155, 155, 162, 162, 162, 162, 167, 167, 174, 174, 176, 176, 182, 182, 186, 186, 193, 193, 193, 193, 199, 199, 204, 204, 206, 206, 209, 209, 217, 217, 219, 219, 236, 236, 245, 245, 247, 247, 249, 249, 249, 249, 251, 251, 266, 266, 268, 268, 282, 282, 282, 282, 290, 290, 294, 294, 430, 430, 432, 432, 441, 441, 442, 442, 444, 444, 446, 446, 461, 461, 463, 463, 465, 465, 467, 467, 470, 470, 471, 471, 577, 577, 577, 577, 581, 581, 585, 585, 588, 588, 591, 591, 611, 611, 612, 612, 612, 612, 614, 614, 620, 620, 620, 620, 638, 638, 639, 639, 642, 642, 644, 644, 648, 648, 652, 652, 1020, 1020, 1020, 1020, 1023, 1023, 1023, 1023, 1026, 1026, 1027, 1027, 1094, 1094, 1096, 1096, 1099, 1099, 1102, 1102, 1109, 1109, 1111, 1111, 1116, 1116, 1122, 1122, 1125, 1125, 1131, 1131, 1147, 1147, 1153, 1153, 1163, 1163, 1164, 1164, 1222, 1222, 1222, 1222, 1240, 1240, 1241, 1241], "X": [37, 37, 44, 44, 51, 51, 55, 55, 63, 63, 70, 70, 83, 83, 86, 86, 87, 87, 88, 88, 93, 93, 97, 97, 98, 98, 101, 101, 103, 103, 106, 106, 106, 106, 109, 109, 115, 115, 118, 118, 120, 120, 121, 121, 124, 124, 127, 127, 130, 130, 131, 131, 136, 136, 140, 140, 141, 141, 144, 144, 148, 148, 152, 152, 158, 158, 159, 159, 166, 166, 168, 168, 170, 170, 176, 176, 181, 181, 183, 183, 188, 188, 195, 195, 197, 197, 202, 202, 204, 204, 209, 209, 219, 219, 224, 224, 235, 235, 241, 241, 247, 247, 249, 249, 250, 250, 256, 256, 263, 263, 264, 264, 275, 275, 284, 284, 286, 286, 304, 304, 430, 430, 432, 432, 440, 440, 442, 442, 445, 445, 445, 445, 461, 461, 463, 463, 464, 464, 467, 467, 469, 469, 472, 472, 575, 575, 578, 578, 581, 581, 584, 584, 588, 588, 591, 591, 610, 610, 612, 612, 613, 613, 615, 615, 620, 620, 620, 620, 638, 638, 640, 640, 643, 643, 645, 645, 646, 646, 651, 651, 1021, 1021, 1021, 1021, 1022, 1022, 1023, 1023, 1024, 1024, 1028, 1028, 1094, 1094, 1097, 1097, 1099, 1099, 1102, 1102, 1111, 1111, 1115, 1115, 1116, 1116, 1119, 1119, 1125, 1125, 1133, 1133, 1145, 1145, 1155, 1155, 1162, 1162, 1166, 1166, 1221, 1221, 1224, 1224, 1236, 1236, 1243, 1243], "R": [46, 46, 46, 46, 67, 67, 67, 67, 76, 76, 76, 76, 79, 79, 79, 79, 90, 90, 90, 90, 93, 93, 93, 93, 95, 95, 95, 95, 105, 105, 105, 105, 110, 110, 110, 110, 114, 114, 114, 114, 118, 118, 118, 118, 122, 122, 122, 122, 130, 130, 130, 130, 133, 133, 133, 133, 142, 142, 142, 142, 149, 149, 149, 149, 160, 160, 160, 160, 165, 165, 165, 165, 171, 171, 171, 171, 188, 188, 188, 188, 193, 193, 193, 193, 195, 195, 195, 195, 210, 210, 210, 210, 218, 218, 218, 218, 242, 242, 242, 242, 249, 249, 249, 249, 251, 251, 251, 251, 269, 269, 269, 269, 280, 280, 280, 280, 289, 289, 289, 289, 431, 431, 431, 431, 442, 442, 442, 442, 444, 444, 444, 444, 462, 462, 462, 462, 467, 467, 467, 467, 470, 470, 470, 470, 578, 578, 578, 578, 581, 581, 581, 581, 590, 590, 590, 590, 612, 612, 612, 612, 612, 612, 612, 612, 620, 620, 620, 620, 640, 640, 640, 640, 640, 640, 640, 640, 652, 652, 652, 652, 1020, 1020, 1020, 1020, 1024, 1024, 1024, 1024, 1026, 1026, 1026, 1026, 1095, 1095, 1095, 1095, 1099, 1099, 1099, 1099, 1110, 1110, 1110, 1110, 1120, 1120, 1120, 1120, 1127, 1127, 1127, 1127, 1150, 1150, 1150, 1150, 1163, 1163, 1163, 1163, 1221, 1221, 1221, 1221, 1243, 1243, 1243, 1243]}, "dispersion_cm-1": {"(ζ, 0, 0)": {"ζ = 0": [0, 0, 0, 42, 42, 51, 52, 52, 68, 68, 68, 77, 77, 77, 82, 82, 84, 84, 84, "…", 1223, 1225, 1240, 1240, 1243], "ζ = 1/4*": [27, 28, 39, 45, 47, 51, 52, 55, 61, 65, 70, 71, 78, 79, 80, "…", 1223, 1230, 1239, 1241, 1243], "ζ = 1/2": [37, 37, 44, 44, 51, 51, 55, 55, 63, 63, 70, 70, 83, 83, 86, 86, 87, 87, 88, 88, 93, 93, 97, 97, 98, 98, 101, 101, 103, 103, "…", 1166, 1166, 1221, 1221, 1224, 1224, 1236, 1236, 1243, 1243]}, "(ζ, ζ, 0)": {"ζ = 0": [0, 0, 0, 42, 42, 51, 52, 52, 68, 68, 68, 77, 77, 77, 82, 82, 84, 84, 84, "…", 1223, 1225, 1240, 1240, 1243], "ζ = 1/4*": [35, 39, 42, 45, 48, 54, 56, 59, 60, 69, 70, 72, 76, 78, 79, "…", 1223, 1233, 1240, 1241, 1243], "ζ = 1/2": [36, 36, 41, 41, 61, 61, 67, 67, 71, 71, 73, 73, 77, 77, 82, 82, 84, 84, 87, 87, 96, 96, 99, 99, 100, 100, 101, 101, 104, 104, "…", 1164, 1164, 1222, 1222, 1222, 1222, 1240, 1240, 1241, 1241]}, "(ζ, ζ, ζ)": {"ζ = 0": [0, 0, 0, 42, 42, 51, 52, 52, 68, 68, 68, 77, 77, 77, 82, 82, 84, 84, 84, "…", 1223, 1225, 1240, 1240, 1243], "ζ = 1/4*": [35, 42, 44, 50, 53, 54, 57, 59, 61, 69, 74, 74, 79, 80, 81, "…", 1223, 1236, 1241, 1242, 1243], "ζ = 1/2": [46, 46, 46, 46, 67, 67, 67, 67, 76, 76, 76, 76, 79, 79, 79, 79, 90, 90, 90, 90, 93, 93, 93, 93, 95, 95, 95, 95, 105, 105, 105, 105, 110, 110, 110, 110, 114, 114, 114, 114, 118, 118, 118, 118, 122, 122, 122, 122, 130, 130, 130, 130, 133, 133, 133, 133, 142, 142, 142, 142, "…", 1127, 1127, 1127, 1127, 1150, 1150, 1150, 1150, 1163, 1163, 1163, 1163, 1221, 1221, 1221, 1221, 1243, 1243, 1243, 1243]}}, "density_of_states": {"bin_width_cm-1": 100, "percent_of_modes": [12, 26, 14, 0, 11, 5, 11, 0, 0, 0, 8, 10, 4]}, "mean_frequency_cm-1": 463, "mean_frequency_by_element_cm-1": {"K": 109, "Ni": 208, "S": 694, "O": 506}, "debye_temperature_of_the_mean_frequency_K": 888, "widest_gap_cm-1": 368, "branch_groups": [{"branches": 120, "range_cm-1": [0, 319], "kinetic_energy_percent": {"O": 51, "K": 20, "Ni": 20}}, {"branches": 4, "range_cm-1": [430, 432], "kinetic_energy_percent": {"O": 99}}, {"branches": 8, "range_cm-1": [439, 446], "kinetic_energy_percent": {"O": 98}}, {"branches": 12, "range_cm-1": [461, 472], "kinetic_energy_percent": {"O": 97}}, {"branches": 12, "range_cm-1": [575, 592], "kinetic_energy_percent": {"O": 76, "S": 24}}, {"branches": 12, "range_cm-1": [609, 621], "kinetic_energy_percent": {"O": 73, "S": 27}}, {"branches": 12, "range_cm-1": [638, 652], "kinetic_energy_percent": {"O": 75, "S": 23}}, {"branches": 12, "range_cm-1": [1020, 1030], "kinetic_energy_percent": {"O": 97}}, {"branches": 28, "range_cm-1": [1094, 1167], "kinetic_energy_percent": {"O": 59, "S": 41}}, {"branches": 8, "range_cm-1": [1219, 1243], "kinetic_energy_percent": {"O": 59, "S": 41}}], "zero_point_energy_meV_per_atom": 86.1, "vibrational_free_energy_meV_per_atom": {"50 K": 86, "100 K": 84, "200 K": 73, "298 K": 55, "600 K": -32, "1000 K": -199}, "vibrational_entropy_J_per_K_mol_atoms": {"50 K": 2.0, "100 K": 6.5, "200 K": 14.4, "298 K": 20.5, "600 K": 34.1, "1000 K": 45.7}, "isochoric_heat_capacity_J_per_K_mol_atoms": {"50 K": 4.1, "100 K": 8.9, "200 K": 13.9, "298 K": 16.9, "600 K": 21.6, "1000 K": 23.5}, "isochoric_specific_heat_at_298_K_J_per_g_K": 0.664, "mean_on_site_force_constant_N_per_m": {"K": 30, "Ni": 180, "S": 1251, "O": 371}, "rms_displacement_along_one_axis_at_298_K_Å": {"K": 0.143, "Ni": 0.086, "S": 0.078, "O": 0.134}, "rms_displacement_along_one_axis_at_0_K_Å": {"K": 0.066, "Ni": 0.042, "S": 0.041, "O": 0.067}}, "ground_state": {"method": "r²SCAN+U", "program": "dft", "energy_above_hull_meV_per_atom": 0, "magnetic_order": "antiferromagnetic", "kind_of_order_is_decided_in_this_method": false}, "notes_on_the_results": {"notes": ["The zone's boundary is listed only where a wave doubles the cell. The softest mode there has 75% of its kinetic energy on O and 13% on Ni. O moves furthest.", "The forces are those of its calculated antiferromagnetic order at 0 K.", "The remaining notes are on the crystal's structure and ground state.", "The magnetic order is undecided, since the lowest states are too close to rank with confidence."]}, "run_times": {"this_property": ["r²SCAN+U single point, 516 runs (spin-polarised): from 34 s (76 atoms, 16 k-points) to 8.2 min (152 atoms, 8 k-points) on 16 vCPUs, summing to 25 h.", "PBEsol+U single point, 2 runs (76 atoms, spin-polarised): 2.0 min (54 k-points) and 2.3 min (3×3×3 k-mesh) on 16 vCPUs (Intel Xeon).", "PBEsol+U relaxation (76 atoms, 3×3×3 k-mesh, spin-polarised, 6 steps): 3.7 min on 16 vCPUs (Intel Xeon).", "PBEsol+U single point with band energies, 2 runs (76 atoms, 54 k-points, spin-polarised): 5.1 min (bands at 36 k-points) and 8.2 min (bands at 59 k-points) on 16 vCPUs (Intel Xeon).", "PBEsol+U DFPT permittivity and Born charges with their ground state (76 atoms, 3×3×3 k-mesh, further k-points of its own for the field's response, spin-polarised): 5.7 min on 16 vCPUs (AMD EPYC).", "phonopy, phonon spectrum and thermal properties from given force constants (76 atoms): 18 s on 4 vCPUs (AMD EPYC).", "phonopy, phonon density of states from given force constants (76 atoms): 6 s on 4 vCPUs (AMD EPYC).", "phonopy, phonon dispersion from given force constants (76 atoms): 5 s on 4 vCPUs (AMD EPYC).", "Together these used 412 vCPU-hours."]}}